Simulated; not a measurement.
{"formula": "Zr2FeH5", "space_group": "P4/ncc", "property": "magnetic moments under pressure", "method": {"name": "r²SCAN, from cells of slightly less and more volume with the shape and atoms relaxed, at 0 K", "program": "dft", "known_error": "In our tests of r²SCAN on three strongly magnetic metals, the net moment's fall with pressure was within 12% of the measured one in two of them, but three times too small in YFe₂, and in 29 crystals whose d ln m/d ln V was 1 or more, another meta-GGA found no magnetic order in half, and typically differed by a factor of two in the rest."}, "notes": ["The remaining notes are on the crystal's structure and ground state.", "r²SCAN can give a metal moments that are too large, or that the real one lacks, and can choose the wrong order.", "r²SCAN puts the magnetic metals Cr, Fe and Co too low in energy beside many of their compounds, so this crystal's energy above the hull may be too high."], "values": {"log_moment_slope_with_log_volume": 2.0, "hydrostatic_bulk_modulus_GPa": 137}, "structure": {"origin_choice": 2, "cell": {"a": 6.895, "c": 5.692}, "sites": [["Zr", "8f", 0.0879, 0.9121, 0.25], ["Fe", "4c", 0.25, 0.25, 0.013], ["H", "4b", 0.75, 0.25, 0], ["H", "16g", 0.0309, 0.1634, 0.0736]], "relaxed_in": "r²SCAN", "starting_structure": "a calculated one from the Materials Project"}, "ground_state": {"method": "r²SCAN", "program": "dft", "energy_above_hull_meV_per_atom": 65, "magnetic_order": "antiferromagnetic"}, "notes_on_the_results": {"notes": ["With 2% less and more volume (steps of 0.02 in ln V), and the shape and atoms relaxed, in the same magnetic order, the pressure changes by +2.85 and −2.63 GPa, which is a bulk modulus of 137 GPa. Each 1% of volume changes a by 0.35% and c by 0.30%.", "The integral of the spin density's size, which is 0.30 μB per atom, changes by −4.08% when squeezed and by +3.90% when stretched, so d ln m/d ln V is 2.00."]}, "run_times": {"this_property": ["r²SCAN relaxation in a fixed cell, 5 runs (32 atoms, 300 k-points, spin-polarised): from 32 s (1 step) to 65 s (4 steps) on 16 vCPUs (AMD EPYC), summing to 4.2 min."]}}